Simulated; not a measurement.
{"formula": "Ba2Cu2SbP", "space_group": "P-6m2", "property": "plasma frequency and Fermi velocity", "method": {"name": "r²SCAN+rVV10", "program": "The DFT code and BoltzTraP2 26.3.1", "known_error": "In our tests on 28 metals, its plasma frequencies missed the measured ones by 13% in the median and were mostly too high, most of all in the magnets Fe and FeSn, at 1.7 and 2.6 times the measured."}, "notes": ["BoltzTraP2 interpolated the bands from 288 irreducible k-points. The sums over the Fermi surface are at 300 K, without spin–orbit coupling. The plasma frequency is Drude's, unscreened. All electrons are taken to have one mean free path λ, which isn't calculated. Correlations that make electrons heavier are left out."], "values": {"plasma_frequency_eV": 1.64, "rms_fermi_velocity_1e5_m_per_s": 4.07, "resistivity_times_mean_free_path_1e-16_ohm_m2": 78.4, "lowest_plasma_frequency_eV": 0.92, "highest_plasma_frequency_eV": 1.9, "resistivity_times_mean_free_path_along_best_axis_1e-16_ohm_m2": 61.0, "resistivity_times_mean_free_path_along_worst_axis_1e-16_ohm_m2": 181}, "structure": {"cell": {"a": 4.387, "c": 9.348}, "sites": [["Ba", "2g", 0, 0, 0.2357], ["Cu", "1c", "1/3", "2/3", 0], ["Cu", "1f", "2/3", "1/3", 0.5], ["Sb", "1d", "1/3", "2/3", 0.5], ["P", "1e", "2/3", "1/3", 0]], "relaxed_in": "r²SCAN+rVV10", "starting_structure": "a calculated one from the Open Quantum Materials Database"}, "ground_state": {"method": "r²SCAN+rVV10", "program": "dft", "energy_above_hull_meV_per_atom": 41, "magnetic_order": "none"}, "notes_on_the_results": {"notes": ["The plasma frequency is 1.90 eV in the ab plane and 0.92 along c, with a root mean square of 1.64. On their own k-mesh, these sums have 0.16 states per eV and atom at the Fermi level.", "The resistivity times λ is 61.0 × 10⁻¹⁶ Ω m² in the ab plane and 181 along c, with a harmonic mean of 78.4."]}, "run_times": {"this_property": ["r²SCAN+rVV10 single point with band energies, 2 runs (6 atoms, 405 k-points): 17 s (bands at 48 k-points) and 23 s (bands at 108 k-points) on 4 vCPUs (AMD EPYC).", "r²SCAN+rVV10 single point with band energies, 3 runs (6 atoms, 405 k-points): from 11 s (bands at 288 k-points) to 14 s (bands at 320 k-points) on 16 vCPUs (AMD EPYC), summing to 37 s.", "BoltzTraP2, band interpolation and Boltzmann transport, 3 runs (6 atoms, 4 bands): from 3 s (48 irreducible k-points) to 4 s (288 irreducible k-points) on 4 vCPUs (AMD EPYC), summing to 11 s.", "Together these used 13 vCPU-minutes."]}}